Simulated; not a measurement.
{"formula": "CuInTe2", "space_group": "I-42d", "property": "relaxed structure and formation energy", "method": {"name": "r²SCAN+rVV10", "program": "dft", "known_error": "On compounds with a large volume per atom in our tests, it missed measured formation enthalpies by 0.06 eV per atom and volumes by 1.7% on average. Its competing phases and elements may have used one too. Put on one zero, their energies agreed within 0.13 meV per atom in nine of ten, but about one magnetic run in fifty ended in another state."}, "notes": ["A learned potential took the relaxation's first steps, and DFT finished it. No distortion of lower symmetry was looked for, except any that an order of spins or orbitals brings, so the crystal may be unstable against one.", "The values with spin–orbit coupling rest on a further run, with no atom moved. All the others leave it out.", "The hull is built from a list of measured and predicted phases of these elements, in the same method. Most of those were relaxed by a learned potential and then loosely by DFT, which in a few left the potential's cell as it was.", "In our tests the cohesive energies of 22 transition metals missed by 0.4 eV per atom on average, and a compound carries its elements' errors in proportion.", "The formation energy is relative to fcc Cu, fcc In and trigonal Te.", "Its two gaps alone don't show whether spin–orbit coupling has inverted the bands.", "r²SCAN+rVV10 puts Cu's and Ag's filled d levels too high, so such a compound's gap is typically 0.6 to 1.1 eV too narrow, and can close.", "With spin–orbit coupling a gap in r²SCAN+rVV10 is usually too narrow, unless the bands are inverted, so it needn't be nearer the real one than the gap without."], "caution": "Some of these results are doubtful; see the notes after them.", "values": {"formation_energy_eV_per_atom": -0.333, "energy_above_hull_meV_per_atom": 0, "cohesive_energy_eV_per_atom": 3.28, "band_gap_eV": 0.46, "gap_is_direct": true, "least_direct_gap_eV": 0.46, "density_g_per_cm3": 6.04, "volume_Å3_per_atom": 29.8, "magnetic_order": "none", "formation_energy_with_spin_orbit_eV_per_atom": -0.326, "band_gap_with_spin_orbit_eV": 0.28, "least_direct_gap_with_spin_orbit_eV": 0.28, "dimensions_of_bonding": 3, "is_polar": false, "nearest_neighbours_Å": {"Cu–Te": 2.57, "In–Te": 2.81}, "neighbours": {"Cu": "4 Te at 2.57 Å [CuTe₄ tetrahedron]", "In": "4 Te at 2.81 Å [InTe₄ tetrahedron]", "Te": "2 Cu at 2.57 Å and 2 In at 2.81 Å"}, "lowest_mixture_of_other_formulas": [{"formula": "CuIn5Te8", "space_group": "C2", "share_of_atoms": 0.5, "formation_energy_eV_per_atom": -0.403, "structure_is_from": "the Materials Project"}, {"formula": "Cu2InTe3", "space_group": "Cc", "share_of_atoms": 0.429, "formation_energy_eV_per_atom": -0.243, "structure_is_from": "Alexandria"}, {"formula": "Cu", "share_of_atoms": 0.071}], "energy_above_that_mixture_meV_per_atom": -27}, "measured": ["Measured at an unlisted temperature: a = 6.167 Å and c = 12.340 Å (Hahn et al., Zeitschrift für anorganische und allgemeine Chemie 271, 153, 1953; COD 1542207). The relaxed volume is 1.6% larger. In the measured cell, the relaxed fractional coordinates put every atom within 0.06 Å of its measured place.", "The measured band gap is 1 eV, at 80 K, by optical absorption, on a single crystal, taken here to be of the form with space group I-42d (Bodnar, 2003).", "The measured bulk modulus is 45 GPa, at room temperature (quoted by Elalfy et al., Materials, 2019).", "The measured isotropic Poisson's ratio is 0.313 (quoted by Oses, arXiv:1811.08464, 2018).", "The measured longitudinal speed of sound is 3.52 km/s, at room temperature, by ultrasonic pulse-echo, on a polycrystal (Xie et al., Energy & Environmental Science, 2020).", "The measured transverse speed of sound is 1.85 km/s, at room temperature, by ultrasonic pulse-echo, on a polycrystal (Xie et al., Energy & Environmental Science, 2020).", "The measured Debye temperature is 191 K, from the low-temperature heat capacity (Bachmann et al., Journal of Electronic Materials, 1977).", "The measured thermal conductivity of the lattice is 5.64 W/(m K), at room temperature, by laser flash, on a polycrystal (Xie et al., Energy & Environmental Science, 2020).", "The measured hole mobility is about 130 cm²/(V s), with 2 × 10¹⁸ holes per cm³, at room temperature, by the Hall effect, on a polycrystal (Adamczyk et al., Chemistry of Materials, 2021).", "A measured gap includes the effects of vibrations and of spin–orbit coupling, which usually narrow it, and an optical one is lower again by the exciton's binding. Where the gap is indirect, a value that isn't said to be direct or indirect may be the lowest direct gap.", "Measured: band gap 0.95 eV.", "Measured: band gap 0.98 eV.", "Measured: band gap 0.95 eV (chalcopyrite, 298 K).", "Measured: band gap 0.96 eV.", "Measured: band gap 0.96 eV (approximate).", "Measured: cohesive energy 2.78 eV per atom (mass spectrometry).", "Measured: cohesive energy 2.78 eV per atom (heat of atomization).", "Measured: density 6.1 g/cm³ (chalcopyrite).", "Measured: formation enthalpy -107.1 kJ/mol.", "Measured: volume 29.33 Å³/atom (diffraction)."], "structure": {"cell": {"a": 6.197, "c": 12.416}, "sites": [["Cu", "4a", 0, 0, 0], ["In", "4b", 0, 0, 0.5], ["Te", "8d", 0.2157, 0.25, 0.125]], "relaxed_in": "r²SCAN+rVV10", "before_relaxation": {"source": "a measured one from the Crystallography Open Database", "space_group": "I-42d", "cell": {"a": 6.167, "c": 12.34}, "sites": [["Cu", "4a", 0, 0, 0], ["In", "4b", 0, 0, 0.5], ["Te", "8d", 0.225, 0.25, 0.125]]}}, "notes_on_the_results": {"notes": ["With a gap as narrow as this crystal's, r²SCAN+rVV10 can put the wrong valley lowest, as it does in Ge.", "Through its 4 Te, Cu shares corners with 4 Cu (Cu–Te–Cu 117°) and 8 In. Through its 4 Te, In shares corners with 8 Cu and 4 In (In–Te–In 102°).", "Another structure of this formula, one from the Materials Project in space group P-4m2, lies 3 meV per atom above the crystal, which counts as a tie, and has nearly the same volume.", "The relaxed crystal is itself among the listed phases, one from the Materials Project, and the Materials Project or the COD lists a sample in its space group.", "No moments survive from a start with parallel spins.", "The band gap is direct, at Γ."]}, "run_times": {"relaxation_and_ground_state": ["r²SCAN+rVV10 single point, 4 runs (8 atoms): from 10 s (75 k-points) to 15 s (6×6×6 k-mesh) on 4 vCPUs (AMD EPYC), summing to 52 s.", "r²SCAN+rVV10 relaxation (8 atoms, 75 k-points, 5 steps): 15 s on 4 vCPUs (AMD EPYC).", "r²SCAN+rVV10 single point with band energies, 2 runs (8 atoms, 5×5×5 k-mesh): 13 s (bands at 3 k-points) and 25 s (bands at 61 k-points) on 4 vCPUs (AMD EPYC).", "r²SCAN+rVV10+SOC single point with band energies, 2 runs (8 atoms, 75 k-points): 14 s (bands at 9 k-points) and 21 s (with a search for the band edges over many further k-points) on 16 vCPUs.", "Together these used 16 vCPU-minutes."]}}